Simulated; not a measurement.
{"formula": "Ru2MnGa", "space_group": "Fm-3m", "property": "relaxed structure and ground state", "method": {"name": "HSEsol", "program": "dft", "in_general": "The crystal is relaxed with density functional theory in a plane-wave PAW code, using HSEsol, a hybrid of PBEsol with a quarter of exact exchange at short range, with spin. DFT starts from a learned potential's guess (PET-MAD or PET-OMat) where that lies near the starting structure, and from the starting structure too where the guess goes far. A few collinear magnetic orders are tried wherever a moment survives, and the relaxation keeps the starting symmetry unless such an order lowers it. All this is at 0 K, for perfectly ordered crystals, without zero-point energy, spin–orbit coupling, a Hubbard U or long-range dispersion forces. Here r²SCAN relaxes each crystal first and searches its magnetic orders. HSEsol then relaxes it again on a coarser k-mesh, and its energy is corrected to the usual mesh by the change that r²SCAN shows between the two. In HSE06, where we tested it, that leaves an error of about 2 meV per atom in an insulator, and up to 20 in a metal. Where both functionals give a crystal no moments and a gap of over 0.15 eV, and r²SCAN shows that the coarser mesh displaces its structure, that is corrected in the same way.", "caveats": ["In a magnetic alloy or element, HSEsol has several states of the d orbitals, and one of lower symmetry may lie below this one. In our tests in HSE06 one did in four of eight such metals, by 0.04 to 0.21 eV per atom. Opposed spins can themselves lower the symmetry and reach such a state, so the difference between the two orders may be off by as much.", "HSEsol keeps HSE06's screening length, which HSE06's authors chose partly by its agreement with 13 solids' measured band gaps."]}, "notes": ["In a magnetic alloy or element, HSEsol has several states of the d orbitals, and one of lower symmetry may lie below this one. In our tests in HSE06 one did in four of eight such metals, by 0.04 to 0.21 eV per atom. Opposed spins can themselves lower the symmetry and reach such a state, so the difference between the two orders may be off by as much.", "HSEsol began from r²SCAN's result, and ran on a coarser k-mesh. Its energy is corrected to the usual mesh by the change that r²SCAN shows between the two, which in a metal leaves it uncertain by 5 to 20 meV per atom."], "values": {"volume_Å3_per_atom": 13.01, "density_g_per_cm3": 10.43, "formation_energy_eV_per_atom": -0.342, "band_gap_eV": 0.0, "magnetic_order": "antiferromagnetic", "net_spin_moment_μB_per_formula_unit": 0.0, "largest_atomic_spin_moment_μB": 3.49}, "structure": {"cell": {"a": 5.926}, "sites": [["Ru", "8c", 0.25, 0.25, 0.25], ["Mn", "4a", 0, 0, 0], ["Ga", "4b", 0.5, 0.5, 0.5]], "relaxed_in": "HSEsol", "starting_structure": "a calculated one from the Materials Cloud three-dimensional crystals database, as copied in the data set Massive Atomic Diversity", "before_relaxation": {"space_group": "Fm-3m", "cell": {"a": 5.913}, "sites": [["Ru", "8c", 0.25, 0.25, 0.25], ["Mn", "4a", 0, 0, 0], ["Ga", "4b", 0.5, 0.5, 0.5]]}}, "notes_on_the_results": {"notes": ["Relaxed Ru₂MnGa: space group Fm-3m, 4 atoms in the primitive cell, 13.01 Å³ per atom, 10.43 g/cm³", "Neighbours: Ru has 4 Mn at 2.57 Å, 4 Ga at 2.57 Å and 6 Ru at 2.96 Å. Mn has 8 Ru at 2.57 Å and 6 Ga at 2.96 Å. Ga has 8 Ru at 2.57 Å and 6 Mn at 2.96 Å.", "Formation energy: −0.342 eV per atom, from hcp Ru (space group P6_3/mmc), antiferromagnetic δ-Mn (space group Im-3m, not its usual form) and α-Ga (space group Cmce).", "Magnetism: undecided, since HSEsol can't rank its best parallel and opposed orders. The results here are for the one that is antiferromagnetic, with no net moment. Spins are opposed in half of the Mn–Mn pairs at 4.19 Å and in all at 5.93 Å. The spins form alternating (111) layers, 3.4 Å apart. The moments within atomic spheres, whose radii are about 0.4 of each atom's shortest bond and so grow with it, are Ru ±0.14, Mn ±3.49 μB. r²SCAN searched the magnetic orders from six collinear starts, and its best whose large Mn spins aren't parallel was then relaxed in HSEsol too. In HSEsol that lies 32 meV per Mn below the state whose large Mn spins are parallel, give or take 80 on these k-meshes, which is too little to rank them. The order that can't be ranked against this one has a net moment. In r²SCAN itself, the best order with opposed spins lies 47 meV per Mn below parallel spins.", "This order strains the crystal by up to 0.2%, which is averaged out in the structure above.", "r²SCAN had relaxed the crystal to 13.22 Å³ per atom.", "Band gap (HSEsol): none, so it is a metal."]}, "run_times": {"this_calculation": ["r²SCAN single point, 2 runs (4 atoms, spin-polarised): 6 s (6×6×6 k-mesh) and 13 s (9×9×9 k-mesh, light settings) on 4 vCPUs.", "r²SCAN relaxation (4 atoms, 9×9×9 k-mesh, spin-polarised, 3 steps): 9 s on 4 vCPUs (AMD EPYC).", "r²SCAN relaxation, 2 runs (spin-polarised): 10 s (4 atoms, 16×16×16 k-mesh, 4 steps) and 10 s (8 atoms, 392 k-points, 5 steps) on 16 vCPUs (AMD EPYC).", "r²SCAN single point, 12 runs: from 7 s (4 atoms, 9×9×9 k-mesh, light settings) to 40 s (16 atoms, 216 k-points, spin-polarised, light settings) on 4 vCPUs, summing to 3.6 min.", "HSEsol single point, 4 runs (spin-polarised): from 37 s (4 atoms, 8×8×8 k-mesh) to 3.5 min (8 atoms, 256 k-points) on 16 vCPUs (AMD EPYC), summing to 7.4 min.", "HSEsol relaxation, 2 runs (spin-polarised, 4 steps): 2.8 min (4 atoms, 8×8×8 k-mesh) and 11 min (8 atoms, 256 k-points) on 16 vCPUs.", "Together these used 6.0 vCPU-hours."]}}